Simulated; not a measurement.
{"formula": "LiTl2USe4", "space_group": "P2/m", "property": "electric field gradients and quadrupole couplings", "method": {"name": "r²SCAN+rVV10", "program": "dft", "known_error": "In our tests on 74 crystals, none a known magnet or with a U, 83 quadrupole couplings lay typically 10% from the measured ones, but small ones can be far off, and in four salts with nearly degenerate d orbitals Fe's Mössbauer splittings were mostly 1.6 to 3 times too large."}, "notes": ["The gradients are for atoms at rest. Vzz is the tensor's principal value of largest size. A coupling is the size of eQVzz/h, for the isotope's tabulated quadrupole moment Q (Stone, IAEA, INDC(NDS)-0833, 2021). A site's number counts its element's sites in the structure's order.", "Spin–orbit coupling is left out, which can move the gradients at and beside Tl and U. In our tests it moved some heavy elements' by next to nothing, and Bi's in Bi₂Se₃ by over half.", "We haven't compared a gradient at Tl1 and Tl2 with measurement, so the known error doesn't cover it.", "The gradients are those of the magnetic state, whose order, uneven filling of the orbitals or slight distortion can give a site a gradient or an asymmetry that the structure's symmetry forbids. Where it makes a site's atoms differ, the largest is given. An NQR line leaves out the hyperfine field of that order, which would split it.", "The remaining notes are on the crystal's structure and ground state.", "A partly filled 5f shell has several states in r²SCAN, and a calculation can end in one that is up to 0.1 eV per atom above the lowest, with another gap and another ranking of the magnetic orders.", "The ground state's moments on uranium are the spins alone, without the orbital moments that spin–orbit coupling brings. The real moments on uranium, and their order, may be quite different, or they may vanish.", "r²SCAN puts the filled 5f levels of uranium too high and the empty ones too low, so the real gap may be much wider than r²SCAN's.", "With spin–orbit coupling a gap in r²SCAN+rVV10 is usually too narrow, so it needn't be nearer the real one than the gap without.", "r²SCAN+rVV10 can choose the wrong magnetic order, or give one to a crystal that really has none."], "caution": "Some of these results are doubtful; see the notes after them.", "values": {"sites": {"Li": {"Vzz_1e21_V_per_m2": 0.012, "asymmetry": 0.97, "Vzz_axis": "at 67° to its shortest bond (to Se)", "isotope": "7Li", "quadrupole_coupling_size_MHz": 0.011, "highest_NQR_line_MHz": 0.006}, "Tl1": {"Vzz_1e21_V_per_m2": -8.07, "asymmetry": 0.26}, "Tl2": {"Vzz_1e21_V_per_m2": -6.53, "asymmetry": 0.47}, "U": {"Vzz_1e21_V_per_m2": null}, "Se1": {"Vzz_1e21_V_per_m2": 5.37, "asymmetry": 0.98}, "Se2": {"Vzz_1e21_V_per_m2": 5.05, "asymmetry": 0.27}}}, "structure": {"cell": {"a": 6.798, "b": 4.179, "c": 7.957, "beta": 106.91}, "sites": [["Li", "1a", 0, 0, 0], ["Tl", "1f", 0, 0.5, 0.5], ["Tl", "1g", 0.5, 0, 0.5], ["U", "1e", 0.5, 0.5, 0], ["Se", "2m", 0.2672, 0, 0.7998], ["Se", "2n", 0.2498, 0.5, 0.2028]], "relaxed_in": "r²SCAN+rVV10", "starting_structure": "a calculated one from the Alexandria database"}, "ground_state": {"method": "r²SCAN+rVV10", "program": "dft", "energy_above_hull_meV_per_atom": 16, "magnetic_order": "antiferromagnetic"}, "notes_on_the_results": {"notes": ["In 10²¹ V/m², Vzz comes out as −21.4 (asymmetry 0.97) at U. That isn't given as a value, since the f shell may be partly filled, and this calculation can't be relied on for which of its orbitals are filled.", "Where the asymmetry is near 1, Vzz's sign and axis say little."]}, "run_times": {"this_property": ["r²SCAN+rVV10 single point with electric field gradients (16 atoms, 105 k-points, spin-polarised): 57 s on 16 vCPUs (Intel Xeon)."]}}